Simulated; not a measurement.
{"film": "Ni", "face": "Ni(111)", "precursor": "Ni(iPr-dad)2", "co_reactants": ["(CH3)2NNH2"], "abbreviations": {"iPr-dad": "1,4-diisopropyl-1,4-diazabutadiene, C8H16N2"}, "about": "A calculated cycle of thermal atomic layer deposition (ALD), in growth on one face of the film itself, so it says nothing of nucleation on another material. Its values are calculated, and use a measurement only where they say so. The precursor and the process may never have been tried, and volatility wasn't calculated. * marks an adsorbed species, (g) a gas and (s) a solid. Formulas show which atoms are joined, and no multiple bonds.", "caveat": "In rev-vdW-DF2's tests of this slab with Cl, CO and an adatom, a finer k-mesh than the energies' moved an energy of adsorption by up to 0.01 eV (0.8%), a wider cell (where the site was the same) by 0.007 eV (0.4%), and more held layers by 0.01 eV (0.6%), where the percentages are of those energies' mean size. r²SCAN+rVV10 makes the clean slab a stronger magnet than rev-vdW-DF2 does (0.81 μB an atom against 0.65), and can stand apart on it: counted from CH₄ and H₂, it puts a C atom 0.48 eV higher, against at most 0.13 on the pure metals without spin.", "series": ["Thermal ALD on Ni(111) with (CH3)2NNH2, in which the metal's precursor changes", "Thermal ALD on Ni(111) from Ni(iPr-dad)2, in which the co-reactant changes", "Thermal ALD from Ni(iPr-dad)2 and (CH3)2NNH2, in which the film or its face changes"], "conditions": "Ni(iPr-dad)2 at 10 Pa for 2 s, then (CH3)2NNH2 at 100 Pa for 10 s, each followed by 5 s in vacuum.", "method": {"slab": "The slab was cut from the crystal at rev-vdW-DF2's lattice (a = 3.497 Å), and is 6.1 Å thick, with its lowest 50% of atoms held. It's a magnet in rev-vdW-DF2, with up to 0.7 μB on an atom, and the learned potentials that proposed its structures take no spin.", "dft": "Plane-wave PAW DFT in our DFT code. Each adsorbed fragment and each step was calculated alone on a slab about 11 to 14 Å wide. Learned potentials proposed poses and paths, and rev-vdW-DF2 gave the structures and the adsorbates' harmonic vibrations. r²SCAN+rVV10, optB88-vdW and RPBE are single points on those. optB88-vdW is close kin to rev-vdW-DF2, so their agreement shows little. RPBE has no dispersion, and can leave a molecule unbound on those structures, which acts as a false barrier to its landing, so its kinetics means little for bulky precursors.", "network": "The steps were listed by rule: the loss of each ligand, the scissions of small fragments, chosen transfers of H and of ligands, and the ways to volatile products. A step outside that list may be faster. A metal complex or silane that any of our cycles doses is taken only in the pose in which it lands, even where a step makes it on the face. Some have a form that is lower by 0.2 to about 2 eV, so such a step can be far too slow. A larger ligand breaks down only by the one or two routes that a rough search with the learned potential PET-MAD found easiest, and takes H in one order. That choice matters: for one Ru precursor, adding other cycles' carbon fragments cut the growth 7 to 600 times, and the precursor's own deposition thousands of times.", "rates": "Harmonic transition-state theory, on the adsorbates' own modes less a saddle's lowest, with those under 50 cm⁻¹ raised to that, and ideal gases with their full entropy. There's no tunnelling, and equivalent paths count once. Diffusion and a molecule's landing in its adsorbed state are assumed to have no barrier. An atom joins or leaves a solid, with no barrier, as a bare adatom. On a flat face a lone one usually lies well above the solid, so the last ligand may leave more easily at a real step or island. A metal atom can also do so with one of the face's O, as at a kink, and in a further run with one halogen. Either can give etching, which may or may not be real. Where DFT's layers of a compound film's own elements, or of Al or Zn, gather into islands, atoms also pass straight between those and the solids, which can speed etching as well as growth, though a step's values are a lone adatom's. Other atoms first have to leave theirs.", "simulation": "Our own mean-field rate equations, with 15 sites a nm² and nothing fitted to measurements, ran from the clean face for up to 100 cycles. Residues can go on building up for thousands, so even a growth that isn't marked as still changing may later fall, or stop. By-products never return, one with a metal, Si or B but no C or H leaves no faster than its vapour pressure in that functional allows (where it isn't also a reactant, and the calculated solids and 100 Pa of O2 can make it up; RPBE's is often many powers of ten above the others', and can give false etching), and the face keeps its structure. In a cycle, residues stay on top and block the face, and a solid that their chemical potentials favour is only noted. The precursor was also run by itself, on the steps that all its cycles on this face share, and once more with its metal's carbides, nitrides, oxides and phosphides free to grow and one atomic layer of the film within reach. Any carbon of its own can also become graphite, with no barrier, in a third such run, and in no other. In those three its own O, and its N except on a nitride, are crowded as its other fragments are. No other solid has a surface of its own, so the model can miss the growth of an oxide that ends a real window. The cycles ended sooner only where they repeated exactly, or were very slow to integrate. Any others are marked as still changing if their deposit varied by over 5% plus 0.005 atoms a nm² in the last 30, unless they swing. A swing's mean can depend on the time steps. Bare foreign adatoms that are under 1e-20 a site name no solid, unless the face also holds islands of them, or bare carbon chains.", "crowding": "A fragment's binding weakens as in DFT's layers of it, or of one with the same two or more atoms other than H, and steeply beyond the densest, which a small cell can make too sharp for a large ligand. Any other, and NH3, is raised by the layer's spreading pressure times its van der Waals footprint, and if it's volatile by at most its binding. Any attraction in DFT's layers is left out, unless single atoms gather into islands. A gas with a calculated vapour pressure counts as volatile above 1e-4 Pa, a sharp switch that can itself start or stop the growth. Only this cycle's own layers lend their curves, so another cycle on this face may crowd the same fragment differently. A molecule that may lie on top of the layer takes almost no room, so one that evaporates slowly can pile up past a layer. A metal complex's saddle is raised as its reactants are, and any other by the mean of its two sides. There are no hydrogen bonds between unlike species, so NH3 and H2O are hindered too much. In 5678 of our rev-vdW-DF2 calculations of a fragment or a saddle in a layer of another, made after this rule was chosen, the mean rise was 0.52 eV, and 0.80 eV by this rule, whose mean error was 0.50 eV (77% of the rises' mean size). 40% of those layers were of O, CO, Cl or F, and 75% on pure metals. A full layer can jam, since a step's products need their whole size in it, which can give a false lack of growth. Growth can be very sensitive to those sizes: making one residue 7% smaller cut one cycle's a hundredfold, and giving fragments that differ only in H their own sizes, in place of one, moved some onsets by over 200 K, in several functionals alike. The model also assumes that H crowds only H, that bare metal atoms crowd only each other, that a co-reactant's own O, N, halogen, Si, B, Al or Zn species crowd only each other (but for O beside a halide or oxide precursor), and that all the rest crowd each other. In DFT's layers those groups do crowd each other. The assumption stands in for a real layer's defects and for reactions on top of it, so the groups' amounts can add up to more than a real face holds. One further run has a single group. Where a layer was calculated in two cells, and its lone fragment binds more strongly in the wider one than in the narrower, that gain is left out, as is any smaller repulsion."}, "checks_against_measurements": ["This model missed our pass mark against published processes (70% of each outcome right, and temperatures within 50 K, better than guessing their median and 75% in order). So did an earlier version, whose cases guided its changes. It ran at its own doses, on flat faces, and is fitted to no case, but wasn't built blind to any. Growth counted, self-limited or not, at any temperature that the paper tried, unless one foreign solid stayed favoured. The figures are rev-vdW-DF2's. Its new cases are too few for a pass. Of 6 processes that grew the metal, it grew it in 3, but all of those are just old cases with one more dose. In 6 that grew an oxide or a nitride, it grew no metal, but nothing else either. For 7 precursors, its temperatures of decomposition were a mean 219 K from the published ones (42% of the absolute temperature; +162 K with its sign), or 120 K (23%; +40 K) if their carbon can become graphite, against 85 K for guessing their median. Many of the published ones are only upper bounds, and one is disputed. On the old cases, which are no test of the changes, it grew the metal in 19 of the 24 that did (RPBE in 4, and rev-vdW-DF2 in 2 if every adsorbate crowds every other), and wrongly in 3 of the 11 that didn't. It was off by 78 K (16%; +58 K) in 18 lowest reported temperatures of growth, against 47 K for guessing, and by 267 K (50%; +255 K) in 8 of decomposition, or 126 K (24%; +37 K) with graphite, against 86 K. Temperatures outside 50 to 650 °C count as those ends, and without graphite 9 of the 15 precursors didn't decompose below 650 °C. Most of the processes that grew the metal burn the ligands of Ru, Rh or Ir, and none confirms the model's growth from a chloride, or of a silicide or an aluminide.", "The model also missed our pass mark on published processes for Co, Cu, Ni, Pt, W and four nitrides, with no silicide or aluminide among them. They were listed beforehand, but the model was then changed after runs on closely related cycles, and a few weren't calculated. In rev-vdW-DF2 it grew the metal in 13 of 15 that did (7 if every adsorbate crowds every other, and 4 in RPBE), though two of those were only a Cu precursor's own decomposition. The count stayed at 13 until more of nitrogen's steps were added, which made it 14, but that came after these results had been seen, so the gain is no test. It grew the metal in just 2 of 12 more that had been set aside as poorer tests. It grew a conducting nitride in 2 of 10 that did, and only from 450 °C. Of 28 that gave an oxide, another nitride or nothing, it wrongly grew the conductor in 11 (4 with that crowding), and nothing in 14. With O₂ or O₃ as the only co-reactant, all 12 processes of Co, Cu, Ni and W really gave oxides, but it gave the metal in 7. It was off by a mean 122 K (23% of the absolute temperature; +89 K with its sign) in 11 lowest reported temperatures of growth, most of all on the nitrides, against 79 K for guessing their median. In 11 temperatures of decomposition, many only bounds and none on Cu or Ni, it was off by 264 K (51%; +264 K), or 135 K (26%; +84 K) with graphite, against 66 K. Those figures count as 650 °C the 2 that didn't grow below that, and the 7 that didn't decompose (1 with graphite).", "Against the tabulated enthalpies of 26 whole reactions of 12 precursors (halides, carbonyls and RuO₄), for each molecule of precursor, the mean absolute error was 1.57 eV (47% of the mean size) in rev-vdW-DF2, 1.59 (47%) in r²SCAN+rVV10, 1.94 (57%) in optB88-vdW and 1.76 (52%) in RPBE. Every one was too far uphill in every method, so the methods' spread doesn't show this error. VASP repeated three of them in all but RPBE, and was a further 0.05 to 0.36 eV uphill (2% to 13% of the error). In rev-vdW-DF2, 93 differences between them of over 0.3 eV (5.1 on average) were 15% off, and 95% had the right sign. So rev-vdW-DF2 missed our pass mark (0.5 eV and 15%). For 3 that burn two precursors' ligands, the mean absolute error was 5.53 eV (8.9% of the mean size) in rev-vdW-DF2, 4.46 (7.1%) in r²SCAN+rVV10, 5.67 (9.1%) in optB88-vdW and 4.88 (7.8%) in RPBE. So rev-vdW-DF2 missed our pass mark (the same).", "Against 15 barriers of small molecules on Ru, Rh, Ir and NiAl, derived from measurements (three are those of functionals that match molecular beams, one of them RPBE), the mean absolute error was 0.41 eV (46% of the mean size) in rev-vdW-DF2, 0.50 (55%) in r²SCAN+rVV10, 0.35 (39%) in optB88-vdW and 0.16 (18%) in RPBE. On average rev-vdW-DF2 put the 7 from the gas 0.56 eV (77%) too low, the 5 splittings on the surface 0.29 eV (31%) too low and the 3 recombinations 0.28 eV (22%) too high. In rev-vdW-DF2, 29 differences between them of over 0.2 eV (0.87 on average) were 58% off, and 86% had the right sign. So rev-vdW-DF2 missed our pass mark (0.2 eV and 25%, with differences under 50% off and 85% right in sign). RPBE met it. Trends between faces are barely tested. No measured case had a halogen, a precursor or a large ligand, or was on Mo or a silicide.", "Against 9 binding energies of H, O and small molecules on Ru, Rh and Ir, derived from measurements, the mean absolute error was 0.33 eV (29% of the mean size) in rev-vdW-DF2, 0.49 (43%) in r²SCAN+rVV10, 0.33 (29%) in optB88-vdW and 0.29 (25%) in RPBE. In rev-vdW-DF2, all of them were too strong. RPBE's error is mostly that of NH₃ and two alkanes, which it binds too weakly or not at all. In rev-vdW-DF2, 7 differences between them of over 0.2 eV (0.61 on average) were 25% off, and 100% had the right sign. So rev-vdW-DF2 missed our pass mark (0.2 eV and 25%, with differences under 50% off and 85% right in sign). Trends between faces are barely tested. No measured case had a halogen, a precursor or a large ligand, or was on Mo or a compound."], "this_network": {"fragments": 93, "steps": {"with a saddle": 130}, "layers": 12}, "how_steps_are_given": "Each functional's list is the reaction energy and the barrier (electronic, in eV), and log10 of the rate constant per second at 200, 300 and 400 °C. All are for the bare face, and count from reactants that lie apart, so crowding changes them. A rate is the constant times each reactant's coverage, and a landing's is for one site at its dose's pressure. The bonds and the prefactor are rev-vdW-DF2's, and the prefactor goes with the electronic barrier at 300 °C. The lists of fastest steps rank only scissions, chosen transfers and desorption, and not additions or most other reverse steps, which may be faster.", "cycle": {"simulation": "rev-vdW-DF2's at 400 °C", "outcome": "no growth of Ni, with solid C favoured", "route": "A closed route for one unit of film, which doesn't run at any useful rate. It's pieced together from the commonest steps in any of that simulation's cycles, with a preference for taking up a co-reactant and for ordinary by-products.", "net": {"reaction": "Ni(iPr-dad)2(g) + 10/3 (CH3)2NNH2(g) → Ni(s) + 32/3 CH3NCH2(g) + 4/3 CH4(g)", "electronic energy, and free energy at 200, 300 and 400 °C with each gas at 1 bar, in eV": {"rev-vdW-DF2": [6.08, -1.42, -2.78, -4.13], "r²SCAN+rVV10": [6.85, -0.65, -2.01, -3.37], "optB88-vdW": [5.85, -1.65, -3.0, -4.36], "RPBE": [2.86, -4.64, -6.0, -7.36]}, "agreement": "The functionals agree on the sign at 300 °C, where they differ by up to 3.99 eV, or 116% of its mean size.", "by_other_methods": {"about": "Enthalpy at 298 K, partly from measurement. The gases and the solid's free atoms are in each method, in Gaussians, with rev-vdW-DF2's vibrations. The atoms condense by their elements' measured enthalpies of sublimation (CRC Handbook, 2000), and a compound forms from its elements in rev-vdW-DF2. It has no spin–orbit coupling, whose lowering of a heavy atom would put deposition further downhill. No rate or simulation uses it. Against the tabulated enthalpies of 12 reductions of gaseous halides and oxides by H₂, the mean absolute error was 0.46 eV (20% of the mean size) in ωB97M-V, 0.55 (23%) in ωB97M(2) and 0.35 (15%) in CCSD(T). So ωB97M-V missed our pass mark (0.5 eV and 15%). On the 26 reactions by which the slabs' methods were checked, the mean absolute error was 0.72 eV (21% of the mean size) in ωB97M-V, 0.85 (25%) in ωB97M(2) and 0.32 (9.4%) in CCSD(T). On the 3 that burn ligands, the mean absolute error was 1.68 eV (2.7% of the mean size) in ωB97M-V, 1.68 (2.7%) in ωB97M(2) and 0.32 (2.1%) in CCSD(T) (on the 1 that gave a value). No scored case had Rh or Ir. The double hybrid ωB97M(2) can break down on Ni and Co complexes: it gives 4.0 eV for Ni(CO)4 → Ni + 4 CO, over twice CCSD(T)'s 1.9. No scored case had Co.", "enthalpy_at_25_°C_eV": {"ωB97M-V": 4.8, "ωB97M(2)": 5.33}}}, "doses": [{"dose": "Ni(iPr-dad)2", "sum": "Ni(iPr-dad)2(g) + 104/3 C2* → Ni(s) + 4 CCHNCC* + 68/3 CHCC* + 4/3 CH4(g)", "steps": [{"step": "Ni(iPr-dad)2(g) → Ni(iPr-dad)2*", "rev-vdW-DF2": [-2.99, 0.0, 3.6, 3.6, 3.6], "r²SCAN+rVV10": [-3.67, 0.0, 3.6, 3.6, 3.6], "optB88-vdW": [-3.04, 0.0, 3.6, 3.6, 3.6], "RPBE": [1.14, 1.14, -17.4, -15.3, -13.7]}, {"step": "Ni(iPr-dad)2* → Ni(CH3CH(CH3)NCHCHNC(CH3)CH3)(iPr-dad)* + H*", "rev-vdW-DF2": [-0.85, 0.75, 7.4, 8.5, 9.3], "r²SCAN+rVV10": [-0.99, 0.53, 9.7, 10.5, 11.0], "optB88-vdW": [-0.72, 0.81, 6.8, 8.0, 8.9], "RPBE": [-0.58, 0.92, 5.6, 7.1, 8.1], "bonds_at_the_saddle": "C–H 1.44 Å", "log10_prefactor": 15.1}, {"step": "Ni(CH3CH(CH3)NCHCHNC(CH3)CH3)(iPr-dad)* → Ni(iPr-dad)* + CH3CH(CH3)NCHCHNC(CH3)CH3*", "rev-vdW-DF2": [-0.05, 1.17, 0.6, 2.8, 4.3], "r²SCAN+rVV10": [0.11, 1.28, -0.6, 1.8, 3.5], "optB88-vdW": [-0.07, 1.09, 1.4, 3.4, 4.9], "RPBE": [-0.7, 1.0, 2.4, 4.3, 5.6], "bonds_at_the_saddle": "Ni–N 2.72 Å", "log10_prefactor": 13.0}, {"step": "Ni(iPr-dad)* → Ni(CH3CH(CH3)NCHCHNC(CH3)CH3)* + H*", "rev-vdW-DF2": [-0.03, 0.56, 8.7, 9.5, 10.0], "r²SCAN+rVV10": [-0.18, 0.53, 9.0, 9.7, 10.3], "optB88-vdW": [0.06, 0.64, 7.8, 8.8, 9.4], "RPBE": [0.08, 0.83, 5.9, 7.1, 8.0], "bonds_at_the_saddle": "C–H 1.60 Å", "log10_prefactor": 14.4}, {"step": "Ni(CH3CH(CH3)NCHCHNC(CH3)CH3)* → Ni* + CH3CH(CH3)NCHCHNC(CH3)CH3*", "note": "Its top is the highest of several saddles.", "rev-vdW-DF2": [0.25, 0.75, 3.7, 5.1, 6.0], "r²SCAN+rVV10": [0.34, 0.92, 1.9, 3.6, 4.7], "optB88-vdW": [0.26, 0.77, 3.5, 4.9, 5.8], "RPBE": [0.25, 1.11, -0.1, 1.9, 3.3], "bonds_at_the_saddle": "Ni–N 2.78 Å", "log10_prefactor": 11.6}, {"step": "CH3CH(CH3)NCHCHNC(CH3)CH3* → CH3CH(CH3)NCHCNC(CH3)CH3* + H*", "times": "2", "rev-vdW-DF2": [-0.22, 0.41, 10.3, 10.8, 11.2], "r²SCAN+rVV10": [-0.22, 0.44, 9.9, 10.6, 11.0], "optB88-vdW": [-0.17, 0.49, 9.4, 10.1, 10.6], "RPBE": [-0.21, 0.43, 10.0, 10.6, 11.0], "bonds_at_the_saddle": "C–H 1.64 Å", "log10_prefactor": 14.4}, {"step": "CH3CH(CH3)NCHCNC(CH3)CH3* → CH3CH(CH3)NCHCNC(CH2)CH3* + H*", "times": "2", "rev-vdW-DF2": [0.05, 0.81, 5.0, 6.2, 7.1], "r²SCAN+rVV10": [0.0, 0.81, 5.0, 6.2, 7.0], "optB88-vdW": [0.2, 0.92, 3.8, 5.2, 6.2], "RPBE": [0.59, 1.24, 0.4, 2.4, 3.9], "bonds_at_the_saddle": "C–H 1.42 Å", "log10_prefactor": 13.3}, {"step": "CH3CH(CH3)NCHCNC(CH2)CH3* → CH3CH(CH3)NCHCNC(CH2)CH2* + H*", "times": "2", "rev-vdW-DF2": [-0.13, 0.54, 8.2, 9.0, 9.5], "r²SCAN+rVV10": [-0.1, 0.6, 7.6, 8.5, 9.1], "optB88-vdW": [-0.12, 0.58, 7.8, 8.6, 9.3], "RPBE": [0.02, 0.66, 6.9, 7.9, 8.7], "bonds_at_the_saddle": "C–H 1.44 Å", "log10_prefactor": 13.7}, {"step": "CH3CH(CH3)NCHCNC(CH2)CH2* → CH3CH(CH2)NCHCNC(CH2)CH2* + H*", "times": "2", "rev-vdW-DF2": [0.15, 0.79, 5.8, 6.9, 7.8], "r²SCAN+rVV10": [0.02, 0.78, 5.9, 7.1, 7.9], "optB88-vdW": [0.26, 0.89, 4.7, 6.1, 7.1], "RPBE": [0.53, 1.08, 2.7, 4.4, 5.6], "bonds_at_the_saddle": "C–H 1.59 Å", "log10_prefactor": 13.9}, {"step": "CH3CH(CH2)NCHCNC(CH2)CH2* → CH3CH(CH)NCHCNC(CH2)CH2* + H*", "times": "2", "rev-vdW-DF2": [-0.18, 0.42, 9.9, 10.5, 11.0], "r²SCAN+rVV10": [-0.12, 0.44, 9.8, 10.4, 10.9], "optB88-vdW": [-0.11, 0.5, 9.1, 9.8, 10.4], "RPBE": [-0.08, 0.5, 9.1, 9.8, 10.4], "bonds_at_the_saddle": "C–H 1.68 Å", "log10_prefactor": 14.3}, {"step": "CH3CH(CH)NCHCNC(CH2)CH2* → CH3CH(C)NCHCNC(CH2)CH2* + H*", "times": "2", "rev-vdW-DF2": [-0.14, 0.58, 8.1, 9.0, 9.6], "r²SCAN+rVV10": [0.04, 0.78, 6.0, 7.2, 8.1], "optB88-vdW": [-0.13, 0.63, 7.6, 8.6, 9.2], "RPBE": [-0.16, 0.59, 8.1, 9.0, 9.6], "bonds_at_the_saddle": "C–H 1.49 Å", "log10_prefactor": 14.1}, {"step": "CH3CH(C)NCHCNC(CH2)CH2* → CH3CH(C)NCHCNC(CH)CH2* + H*", "times": "2", "rev-vdW-DF2": [0.43, 1.08, 3.6, 5.4, 6.6], "r²SCAN+rVV10": [0.51, 1.2, 2.4, 4.3, 5.7], "optB88-vdW": [0.57, 1.23, 2.0, 4.0, 5.5], "RPBE": [0.61, 1.3, 1.3, 3.5, 5.0], "bonds_at_the_saddle": "C–H 1.83 Å", "log10_prefactor": 14.9}, {"step": "CH3CH(C)NCHCNC(CH)CH2* → CH3CH(C)NCHCNCCH2* + CH*", "times": "2", "rev-vdW-DF2": [0.21, 0.43, 8.5, 9.3, 9.8], "r²SCAN+rVV10": [0.34, 0.48, 8.0, 8.9, 9.5], "optB88-vdW": [0.14, 0.44, 8.4, 9.2, 9.8], "RPBE": [0.12, 0.43, 8.5, 9.3, 9.8], "bonds_at_the_saddle": "C–C 1.93 Å", "log10_prefactor": 13.1}, {"step": "CH3CH(C)NCHCNCCH2* → CH3CH(C)NCHCNCCH* + H*", "times": "2", "rev-vdW-DF2": [-0.12, 0.64, 7.6, 8.6, 9.3], "r²SCAN+rVV10": [-0.1, 0.65, 7.5, 8.6, 9.3], "optB88-vdW": [-0.12, 0.66, 7.3, 8.4, 9.2], "RPBE": [-0.18, 0.57, 8.3, 9.2, 9.9], "bonds_at_the_saddle": "C–H 1.65 Å", "log10_prefactor": 14.3}, {"step": "CH3CH(C)NCHCNCCH* → CH3CH(C)NCHCNC* + CH*", "times": "2", "rev-vdW-DF2": [-0.23, 0.86, 3.8, 5.3, 6.4], "r²SCAN+rVV10": [-0.18, 0.9, 3.4, 5.0, 6.1], "optB88-vdW": [-0.17, 0.87, 3.7, 5.2, 6.3], "RPBE": [-0.11, 0.86, 3.8, 5.3, 6.4], "bonds_at_the_saddle": "C–C 2.08 Å", "log10_prefactor": 12.9}, {"step": "CH3CH(C)NCHCNC* → CH3CH(C)NCHC* + CN*", "times": "2", "rev-vdW-DF2": [-0.28, 0.64, 6.8, 8.0, 8.8], "r²SCAN+rVV10": [-0.4, 0.6, 7.3, 8.4, 9.1], "optB88-vdW": [-0.3, 0.61, 7.1, 8.2, 9.0], "RPBE": [-0.54, 0.57, 7.6, 8.6, 9.3], "bonds_at_the_saddle": "N–C 1.89 Å", "log10_prefactor": 13.6}, {"step": "CH3CH(C)NCHC* → CH3C(C)NCHC* + H*", "times": "2", "rev-vdW-DF2": [-0.48, 0.55, 8.9, 9.7, 10.3], "r²SCAN+rVV10": [-0.54, 0.48, 9.6, 10.2, 10.7], "optB88-vdW": [-0.44, 0.62, 8.2, 9.1, 9.7], "RPBE": [-0.44, 0.72, 7.1, 8.2, 8.9], "bonds_at_the_saddle": "C–H 1.52 Å", "log10_prefactor": 14.5}, {"step": "CH3C(C)NCHC* → CH2C(C)NCHC* + H*", "times": "2", "rev-vdW-DF2": [0.56, 1.25, 0.3, 2.3, 3.8], "r²SCAN+rVV10": [0.56, 1.39, -1.2, 1.1, 2.7], "optB88-vdW": [0.71, 1.37, -1.0, 1.3, 2.9], "RPBE": [1.1, 1.68, -4.4, -1.5, 0.5], "bonds_at_the_saddle": "C–H 1.56 Å", "log10_prefactor": 13.3}, {"step": "CH2C(C)NCHC* → CHC(C)NCHC* + H*", "times": "2", "rev-vdW-DF2": [0.08, 0.65, 7.5, 8.5, 9.3], "r²SCAN+rVV10": [0.18, 0.73, 6.7, 7.9, 8.7], "optB88-vdW": [0.12, 0.7, 7.0, 8.1, 8.9], "RPBE": [0.17, 0.75, 6.5, 7.7, 8.6], "bonds_at_the_saddle": "C–H 1.78 Å", "log10_prefactor": 14.3}, {"step": "CHC(C)NCHC* → CCHNCC* + CH*", "times": "2", "rev-vdW-DF2": [-0.17, 0.68, 6.4, 7.6, 8.5], "r²SCAN+rVV10": [-0.18, 0.71, 6.0, 7.3, 8.2], "optB88-vdW": [-0.21, 0.69, 6.3, 7.5, 8.4], "RPBE": [-0.27, 0.69, 6.3, 7.5, 8.4], "bonds_at_the_saddle": "C–C 1.94 Å", "log10_prefactor": 13.6}, {"step": "C2* + H* → CHC*", "times": "2", "rev-vdW-DF2": [-0.51, 0.79, 5.5, 6.9, 7.9], "r²SCAN+rVV10": [-0.42, 0.86, 4.7, 6.3, 7.4], "optB88-vdW": [-0.53, 0.82, 5.1, 6.6, 7.6], "RPBE": [-0.57, 0.78, 5.6, 7.0, 7.9], "bonds_at_the_saddle": "C–H 1.46 Å", "log10_prefactor": 13.8}, {"step": "CHC* + CN* → CCHNC*", "times": "2", "rev-vdW-DF2": [0.03, 1.16, 0.7, 2.8, 4.4], "r²SCAN+rVV10": [0.44, 1.38, -1.6, 0.9, 2.7], "optB88-vdW": [-0.02, 1.08, 1.6, 3.6, 5.0], "RPBE": [-0.2, 1.06, 1.8, 3.8, 5.2], "bonds_at_the_saddle": "C–N 2.03 Å", "log10_prefactor": 13.0}, {"step": "C2* → 2 C*", "times": "10", "rev-vdW-DF2": [0.36, 1.46, -2.3, 0.4, 2.3], "r²SCAN+rVV10": [0.66, 1.79, -5.7, -2.5, -0.2], "optB88-vdW": [0.37, 1.49, -2.6, 0.1, 2.0], "RPBE": [0.51, 1.56, -3.3, -0.4, 1.6], "bonds_at_the_saddle": "C–C 2.00 Å", "log10_prefactor": 13.3}, {"step": "CCHNC* + C* → CCHNCC*", "times": "2", "rev-vdW-DF2": [-0.31, 1.0, 2.5, 4.4, 5.7], "r²SCAN+rVV10": [-0.44, 0.93, 3.3, 5.0, 6.2], "optB88-vdW": [-0.34, 1.03, 2.2, 4.1, 5.5], "RPBE": [-0.43, 1.0, 2.6, 4.4, 5.7], "bonds_at_the_saddle": "C–C 1.98 Å", "log10_prefactor": 13.2}, {"step": "C* + H* → CH*", "times": "18", "rev-vdW-DF2": [-0.43, 0.87, 4.6, 6.2, 7.3], "r²SCAN+rVV10": [-0.42, 0.85, 4.8, 6.3, 7.5], "optB88-vdW": [-0.48, 0.88, 4.5, 6.1, 7.3], "RPBE": [-0.58, 0.85, 4.7, 6.3, 7.4], "bonds_at_the_saddle": "C–H 1.73 Å", "log10_prefactor": 13.8}, {"step": "C2* + CH* → CHCC*", "times": "68/3", "rev-vdW-DF2": [-0.22, 0.92, 3.3, 5.0, 6.2], "r²SCAN+rVV10": [-0.19, 1.01, 2.4, 4.3, 5.6], "optB88-vdW": [-0.23, 0.95, 3.0, 4.8, 6.0], "RPBE": [-0.25, 0.96, 2.9, 4.7, 5.9], "bonds_at_the_saddle": "C–C 1.94 Å", "log10_prefactor": 13.1}, {"step": "CH* + H* → CH2*", "times": "4/3", "rev-vdW-DF2": [0.38, 0.66, 6.4, 7.7, 8.6], "r²SCAN+rVV10": [0.29, 0.65, 6.6, 7.9, 8.7], "optB88-vdW": [0.36, 0.67, 6.3, 7.6, 8.5], "RPBE": [0.33, 0.65, 6.6, 7.9, 8.7], "bonds_at_the_saddle": "C–H 1.67 Å", "log10_prefactor": 13.6}, {"step": "CH2* + H* → CH3*", "times": "4/3", "rev-vdW-DF2": [-0.02, 0.63, 6.8, 8.0, 8.9], "r²SCAN+rVV10": [-0.12, 0.62, 6.9, 8.1, 8.9], "optB88-vdW": [-0.07, 0.63, 6.8, 8.0, 8.9], "RPBE": [-0.12, 0.61, 7.0, 8.2, 9.0], "bonds_at_the_saddle": "C–H 1.74 Å", "log10_prefactor": 13.5}, {"step": "CH3* + H* → CH4*", "times": "4/3", "rev-vdW-DF2": [0.14, 0.92, 4.3, 6.1, 7.4], "r²SCAN+rVV10": [0.25, 1.09, 2.4, 4.6, 6.1], "optB88-vdW": [-0.02, 0.85, 5.0, 6.7, 7.9], "RPBE": [-0.42, 0.72, 6.4, 7.8, 8.9], "bonds_at_the_saddle": "C–H 1.56 Å", "log10_prefactor": 14.1}, {"step": "CH4* → CH4(g)", "times": "4/3", "rev-vdW-DF2": [0.13, 0.13, 11.5, 11.5, 11.5], "r²SCAN+rVV10": [0.16, 0.16, 11.1, 11.2, 11.3], "optB88-vdW": [0.17, 0.17, 11.0, 11.1, 11.2], "RPBE": [-0.08, 0.0, 13.0, 13.1, 13.0], "log10_prefactor": 12.7}, {"step": "Ni* → Ni(s)", "reaction_energy_eV": {"rev-vdW-DF2": -1.17, "r²SCAN+rVV10": -1.26, "optB88-vdW": -1.11, "RPBE": -1.05}}]}, {"dose": "(CH3)2NNH2", "sum": "10/3 (CH3)2NNH2(g) + 4 CCHNCC* + 68/3 CHCC* → 32/3 CH3NCH2(g) + 104/3 C2*", "steps": [{"step": "(CH3)2NNH2(g) → (CH3)2NNH2*", "times": "10/3", "rev-vdW-DF2": [-1.42, 0.0, 5.0, 5.0, 4.9], "r²SCAN+rVV10": [-1.64, 0.0, 5.0, 5.0, 4.9], "optB88-vdW": [-1.47, 0.0, 5.0, 5.0, 4.9], "RPBE": [-0.17, 0.0, 1.2, 1.1, 1.1]}, {"step": "(CH3)2NNH2* → CH3N(CH2)NH2* + H*", "times": "10/3", "rev-vdW-DF2": [-0.1, 0.77, 6.6, 7.7, 8.6], "r²SCAN+rVV10": [-0.17, 0.9, 5.2, 6.6, 7.6], "optB88-vdW": [-0.01, 0.85, 5.7, 7.0, 8.0], "RPBE": [0.12, 0.79, 6.3, 7.5, 8.4], "bonds_at_the_saddle": "C–H 1.57 Å", "log10_prefactor": 14.5}, {"step": "CH3N(CH2)NH2* → CH3N(CH)NH2* + H*", "times": "10/3", "rev-vdW-DF2": [-0.13, 0.59, 8.2, 9.0, 9.7], "r²SCAN+rVV10": [0.07, 0.65, 7.6, 8.6, 9.3], "optB88-vdW": [-0.06, 0.69, 7.1, 8.2, 8.9], "RPBE": [-0.24, 0.71, 6.9, 8.0, 8.7], "bonds_at_the_saddle": "C–H 1.66 Å", "log10_prefactor": 14.2}, {"step": "CH3N(CH)NH2* → CH3NCH* + NH2*", "times": "10/3", "rev-vdW-DF2": [-1.4, 0.33, 9.8, 10.3, 10.6], "r²SCAN+rVV10": [-1.59, 0.26, 10.5, 10.8, 11.1], "optB88-vdW": [-1.41, 0.3, 10.1, 10.6, 10.9], "RPBE": [-1.19, 0.52, 7.7, 8.6, 9.2], "bonds_at_the_saddle": "N–N 1.87 Å", "log10_prefactor": 13.1}, {"step": "CCHNCC* → CCHNC* + C*", "times": "4", "rev-vdW-DF2": [0.31, 1.31, -0.9, 1.5, 3.2], "r²SCAN+rVV10": [0.44, 1.37, -1.5, 1.0, 2.7], "optB88-vdW": [0.34, 1.37, -1.6, 0.9, 2.7], "RPBE": [0.43, 1.43, -2.2, 0.4, 2.3], "bonds_at_the_saddle": "C–C 1.98 Å", "log10_prefactor": 13.0}, {"step": "CCHNC* → CHC* + CN*", "times": "4", "rev-vdW-DF2": [-0.03, 1.13, 2.2, 4.2, 5.7], "r²SCAN+rVV10": [-0.44, 0.94, 4.2, 5.9, 7.1], "optB88-vdW": [0.02, 1.1, 2.6, 4.5, 5.9], "RPBE": [0.2, 1.25, 0.9, 3.2, 4.8], "bonds_at_the_saddle": "C–N 2.03 Å", "log10_prefactor": 14.2}, {"step": "CHCC* → C2* + CH*", "times": "68/3", "rev-vdW-DF2": [0.22, 1.14, 1.2, 3.3, 4.7], "r²SCAN+rVV10": [0.19, 1.2, 0.6, 2.8, 4.3], "optB88-vdW": [0.23, 1.19, 0.7, 2.9, 4.4], "RPBE": [0.25, 1.21, 0.4, 2.6, 4.2], "bonds_at_the_saddle": "C–C 1.94 Å", "log10_prefactor": 13.3}, {"step": "CHC* → C2* + H*", "times": "4", "rev-vdW-DF2": [0.51, 1.3, 1.0, 3.1, 4.7], "r²SCAN+rVV10": [0.42, 1.28, 1.2, 3.3, 4.8], "optB88-vdW": [0.53, 1.35, 0.4, 2.6, 4.2], "RPBE": [0.57, 1.35, 0.4, 2.7, 4.3], "bonds_at_the_saddle": "C–H 1.46 Å", "log10_prefactor": 14.5}, {"step": "NH2* → NH* + H*", "times": "10/3", "rev-vdW-DF2": [-0.38, 0.74, 7.2, 8.2, 9.0], "r²SCAN+rVV10": [-0.31, 0.8, 6.5, 7.7, 8.5], "optB88-vdW": [-0.32, 0.82, 6.3, 7.5, 8.3], "RPBE": [-0.23, 0.87, 5.7, 7.0, 8.0], "bonds_at_the_saddle": "N–H 1.36 Å", "log10_prefactor": 14.7}, {"step": "CH* → C* + H*", "times": "46/3", "rev-vdW-DF2": [0.43, 1.3, 0.7, 3.0, 4.5], "r²SCAN+rVV10": [0.42, 1.27, 1.0, 3.2, 4.7], "optB88-vdW": [0.48, 1.36, 0.1, 2.5, 4.1], "RPBE": [0.58, 1.43, -0.7, 1.8, 3.5], "bonds_at_the_saddle": "C–H 1.73 Å", "log10_prefactor": 14.4}, {"step": "NH* → H* + N*", "times": "10/3", "rev-vdW-DF2": [0.29, 1.37, 0.8, 3.1, 4.7], "r²SCAN+rVV10": [0.36, 1.47, -0.3, 2.2, 3.9], "optB88-vdW": [0.32, 1.43, 0.2, 2.6, 4.3], "RPBE": [0.35, 1.4, 0.5, 2.8, 4.4], "bonds_at_the_saddle": "N–H 1.39 Å", "log10_prefactor": 15.1}, {"step": "2 C* → C2*", "times": "8", "rev-vdW-DF2": [-0.36, 1.11, 1.7, 3.7, 5.2], "r²SCAN+rVV10": [-0.66, 1.13, 1.5, 3.5, 5.0], "optB88-vdW": [-0.37, 1.12, 1.6, 3.6, 5.1], "RPBE": [-0.51, 1.05, 2.4, 4.3, 5.6], "bonds_at_the_saddle": "C–C 2.00 Å", "log10_prefactor": 13.5}, {"step": "C* + N* → CN*", "times": "10/3", "rev-vdW-DF2": [-0.42, 1.44, -1.7, 1.0, 2.8], "r²SCAN+rVV10": [-0.78, 1.46, -1.9, 0.7, 2.6], "optB88-vdW": [-0.45, 1.45, -1.8, 0.9, 2.7], "RPBE": [-0.55, 1.4, -1.2, 1.3, 3.1], "bonds_at_the_saddle": "C–N 1.88 Å", "log10_prefactor": 13.6}, {"step": "CN* + CH* → CHNC*", "times": "22/3", "rev-vdW-DF2": [0.69, 1.09, 1.5, 3.5, 5.0], "r²SCAN+rVV10": [0.89, 1.29, -0.6, 1.9, 3.5], "optB88-vdW": [0.71, 1.09, 1.5, 3.5, 5.0], "RPBE": [0.67, 1.05, 1.9, 3.9, 5.3], "bonds_at_the_saddle": "N–C 1.82 Å", "log10_prefactor": 13.2}, {"step": "CHNC* + H* → CH2NC*", "times": "22/3", "rev-vdW-DF2": [-0.15, 0.55, 7.2, 8.3, 9.0], "r²SCAN+rVV10": [-0.01, 0.49, 7.8, 8.8, 9.5], "optB88-vdW": [-0.28, 0.57, 7.0, 8.1, 8.9], "RPBE": [-0.62, 0.53, 7.5, 8.5, 9.2], "bonds_at_the_saddle": "C–H 1.67 Å", "log10_prefactor": 13.1}, {"step": "CH2NC* + H* → CH3NC*", "times": "22/3", "rev-vdW-DF2": [-0.39, 0.75, 4.2, 5.6, 6.5], "r²SCAN+rVV10": [-0.45, 0.63, 5.5, 6.7, 7.5], "optB88-vdW": [-0.44, 0.82, 3.5, 5.0, 6.1], "RPBE": [-0.52, 1.05, 1.1, 3.0, 4.4], "bonds_at_the_saddle": "C–H 1.58 Å", "log10_prefactor": 12.2}, {"step": "CH3NC* + H* → CH3NCH*", "times": "22/3", "rev-vdW-DF2": [0.2, 0.95, 2.0, 3.8, 5.0], "r²SCAN+rVV10": [0.06, 0.81, 3.6, 5.1, 6.1], "optB88-vdW": [0.19, 0.98, 1.8, 3.6, 4.9], "RPBE": [0.41, 1.1, 0.5, 2.5, 3.9], "bonds_at_the_saddle": "C–H 1.55 Å", "log10_prefactor": 12.2}, {"step": "CH3NCH* + H* → CH3NCH2*", "times": "32/3", "rev-vdW-DF2": [0.47, 0.69, 5.7, 7.0, 7.9], "r²SCAN+rVV10": [0.46, 0.62, 6.4, 7.6, 8.4], "optB88-vdW": [0.38, 0.71, 5.4, 6.8, 7.7], "RPBE": [0.37, 0.69, 5.7, 7.0, 7.9], "bonds_at_the_saddle": "C–H 1.56 Å", "log10_prefactor": 13.0}, {"step": "CH3NCH2* → CH3NCH2(g)", "times": "32/3", "rev-vdW-DF2": [1.33, 1.33, 4.0, 6.3, 8.0], "r²SCAN+rVV10": [1.51, 1.51, 2.1, 4.8, 6.6], "optB88-vdW": [1.32, 1.32, 4.2, 6.5, 8.1], "RPBE": [0.26, 0.26, 13.0, 13.1, 13.1], "log10_prefactor": 18.1}]}]}, "competing_reactions": {"fastest_steps_of_each_reactant_and_ligand": {"Ni(iPr-dad)2*": [{"step": "Ni(iPr-dad)2* → Ni(CH3CH(CH3)NCHCHNC(CH3)CH3)(iPr-dad)* + H*", "values": "as above"}, {"step": "Ni(iPr-dad)2* → Ni(iPr-dad)* + iPr-dad*", "note": "Its top is the highest of several saddles.", "rev-vdW-DF2": [-0.73, 1.77, -3.8, -0.5, 1.8], "r²SCAN+rVV10": [-0.8, 1.74, -3.4, -0.2, 2.0], "optB88-vdW": [-0.66, 1.66, -2.6, 0.4, 2.6], "RPBE": [-1.09, 1.22, 2.1, 4.3, 5.9], "bonds_at_the_saddle": "Ni–N 2.81 Å", "log10_prefactor": 15.1}, {"step": "Ni(iPr-dad)2* → Ni(iPr-dad)2(g)", "rev-vdW-DF2": [2.99, 2.99, -9.9, -4.3, -0.5], "r²SCAN+rVV10": [3.67, 3.67, -17.2, -10.4, -5.6], "optB88-vdW": [3.04, 3.04, -10.5, -4.8, -0.8], "RPBE": [-1.14, 0.0, 13.0, 13.1, 13.1], "log10_prefactor": 21.9}], "(CH3)2NNH2*": [{"step": "(CH3)2NNH2* → CH3N(CH2)NH2* + H*", "values": "as above"}, {"step": "(CH3)2NNH2* → (CH3)2NNH2(g)", "rev-vdW-DF2": [1.42, 1.42, 3.5, 6.0, 7.6], "r²SCAN+rVV10": [1.64, 1.64, 1.2, 4.0, 6.0], "optB88-vdW": [1.47, 1.47, 3.0, 5.5, 7.3], "RPBE": [0.17, 0.17, 13.0, 13.1, 13.1], "log10_prefactor": 18.4}], "iPr-dad*": [{"step": "iPr-dad* → 2 CH3CH(CH3)NCH*", "rev-vdW-DF2": [-0.11, 0.45, 8.7, 9.5, 10.1], "r²SCAN+rVV10": [0.08, 0.59, 7.3, 8.3, 9.1], "optB88-vdW": [-0.09, 0.51, 8.2, 9.1, 9.7], "RPBE": [-0.33, 0.44, 8.9, 9.6, 10.2], "bonds_at_the_saddle": "C–C 1.88 Å", "log10_prefactor": 13.5}, {"step": "iPr-dad* → CH3CH(CH3)NCHCHNC(CH3)CH3* + H*", "rev-vdW-DF2": [-0.17, 0.73, 6.7, 7.8, 8.5], "r²SCAN+rVV10": [-0.09, 0.8, 5.9, 7.2, 8.0], "optB88-vdW": [-0.14, 0.82, 5.7, 7.0, 7.8], "RPBE": [-0.19, 0.98, 4.0, 5.6, 6.7], "bonds_at_the_saddle": "C–H 1.54 Å", "log10_prefactor": 14.2}, {"step": "iPr-dad* → iPr-dad(g)", "rev-vdW-DF2": [2.66, 2.66, -8.1, -3.2, 0.2], "r²SCAN+rVV10": [3.2, 3.2, -13.8, -8.0, -3.9], "optB88-vdW": [2.65, 2.65, -7.9, -3.1, 0.3], "RPBE": [0.09, 0.09, 13.0, 13.1, 13.1], "log10_prefactor": 20.2}]}, "the_precursor_alone": {"about": "One dose and purge of the precursor on the clean face at 400 °C, in rev-vdW-DF2's simulation.", "gases_given_off_less_taken_up_per_nm2": {"H2(g)": 15, "HCN(g)": 1.8, "Ni(iPr-dad)2(g)": -1.1}, "left_on_each_nm2": {"CCHNCC*": 2.8, "CHCC*": 1.6, "C2*": 0.31}, "one_of_its_routes": "Ni(iPr-dad)2(g) → Ni(s) + 2 CCHNCC* + 2 HCN(g) + 2 CHCC* + 13 H2(g)", "steps": [{"step": "Ni(iPr-dad)2(g) → Ni(iPr-dad)2*", "values": "as above"}, {"step": "Ni(iPr-dad)2* → Ni(CH3CH(CH3)NCHCHNC(CH3)CH3)(iPr-dad)* + H*", "values": "as above"}, {"step": "Ni(CH3CH(CH3)NCHCHNC(CH3)CH3)(iPr-dad)* → Ni(iPr-dad)* + CH3CH(CH3)NCHCHNC(CH3)CH3*", "values": "as above"}, {"step": "Ni(iPr-dad)* → Ni(CH3CH(CH3)NCHCHNC(CH3)CH3)* + H*", "values": "as above"}, {"step": "Ni(CH3CH(CH3)NCHCHNC(CH3)CH3)* → Ni* + CH3CH(CH3)NCHCHNC(CH3)CH3*", "values": "as above"}, {"step": "CH3CH(CH3)NCHCHNC(CH3)CH3* → CH3CH(CH3)NCHCNC(CH3)CH3* + H*", "times": "2", "values": "as above"}, {"step": "CH3CH(CH3)NCHCNC(CH3)CH3* → CH3CH(CH3)NCHCNC(CH2)CH3* + H*", "times": "2", "values": "as above"}, {"step": "CH3CH(CH3)NCHCNC(CH2)CH3* → CH3CH(CH3)NCHCNC(CH2)CH2* + H*", "times": "2", "values": "as above"}, {"step": "CH3CH(CH3)NCHCNC(CH2)CH2* → CH3CH(CH2)NCHCNC(CH2)CH2* + H*", "times": "2", "values": "as above"}, {"step": "CH3CH(CH2)NCHCNC(CH2)CH2* → CH3CH(CH)NCHCNC(CH2)CH2* + H*", "times": "2", "values": "as above"}, {"step": "CH3CH(CH)NCHCNC(CH2)CH2* → CH3CH(C)NCHCNC(CH2)CH2* + H*", "times": "2", "values": "as above"}, {"step": "CH3CH(C)NCHCNC(CH2)CH2* → CH3CH(C)NCHCNC(CH)CH2* + H*", "times": "2", "values": "as above"}, {"step": "CH3CH(C)NCHCNC(CH)CH2* → CH3CH(C)NCHCNCCH2* + CH*", "times": "2", "values": "as above"}, {"step": "CH3CH(C)NCHCNCCH2* → CH3CH(C)NCHCNCCH* + H*", "times": "2", "values": "as above"}, {"step": "CH3CH(C)NCHCNCCH* → CH3CH(C)NCHCNC* + CH*", "times": "2", "values": "as above"}, {"step": "CH3CH(C)NCHCNC* → CH3CH(C)NCHC* + CN*", "times": "2", "values": "as above"}, {"step": "CH3CH(C)NCHC* → CH3C(C)NCHC* + H*", "times": "2", "values": "as above"}, {"step": "CH3C(C)NCHC* → CH2C(C)NCHC* + H*", "times": "2", "values": "as above"}, {"step": "CH2C(C)NCHC* → CHC(C)NCHC* + H*", "times": "2", "values": "as above"}, {"step": "CHC(C)NCHC* → CCHNCC* + CH*", "times": "2", "values": "as above"}, {"step": "2 CH* → C2H2*", "times": "2", "rev-vdW-DF2": [-0.32, 0.75, 5.0, 6.5, 7.4], "r²SCAN+rVV10": [-0.52, 0.66, 6.0, 7.3, 8.1], "optB88-vdW": [-0.28, 0.78, 4.6, 6.1, 7.2], "RPBE": [-0.31, 0.78, 4.7, 6.2, 7.2], "bonds_at_the_saddle": "C–C 1.90 Å", "log10_prefactor": 13.0}, {"step": "C2H2* → CHC* + H*", "times": "2", "rev-vdW-DF2": [0.31, 1.13, 2.9, 4.8, 6.1], "r²SCAN+rVV10": [0.29, 1.13, 2.9, 4.8, 6.2], "optB88-vdW": [0.34, 1.17, 2.4, 4.4, 5.8], "RPBE": [0.39, 1.24, 1.7, 3.9, 5.3], "bonds_at_the_saddle": "C–H 1.77 Å", "log10_prefactor": 14.7}, {"step": "CHC* → C2* + H*", "times": "2", "values": "as above"}, {"step": "CN* + H* → HCN*", "times": "2", "rev-vdW-DF2": [-0.07, 1.0, 3.3, 5.2, 6.5], "r²SCAN+rVV10": [0.06, 1.1, 2.3, 4.3, 5.7], "optB88-vdW": [-0.07, 1.02, 3.1, 5.0, 6.3], "RPBE": [-0.09, 1.0, 3.3, 5.2, 6.5], "bonds_at_the_saddle": "C–H 1.66 Å", "log10_prefactor": 13.9}, {"step": "HCN* → HCN(g)", "times": "2", "rev-vdW-DF2": [1.7, 1.7, -0.9, 2.2, 4.3], "r²SCAN+rVV10": [1.92, 1.92, -3.2, 0.3, 2.7], "optB88-vdW": [1.55, 1.55, 0.7, 3.5, 5.4], "RPBE": [0.83, 0.83, 8.3, 9.8, 10.8], "log10_prefactor": 17.1}, {"step": "C2* + CH* → CHCC*", "times": "2", "values": "as above"}, {"step": "2 H* → H2*, with no saddle by assumption", "times": "13", "note": "Many starts of H2* fell apart as they relaxed on the learned potential PET-MAD, so the simulation lets it split and rejoin with no saddle, beside any path that has one. DFT didn't test that.", "reaction_energy_eV": {"rev-vdW-DF2": 0.82, "r²SCAN+rVV10": 0.85, "optB88-vdW": 0.79, "RPBE": 0.76}}, {"step": "H2* → H2(g)", "times": "13", "rev-vdW-DF2": [0.26, 0.26, 11.8, 12.2, 12.4], "r²SCAN+rVV10": [0.35, 0.35, 10.9, 11.4, 11.7], "optB88-vdW": [0.2, 0.2, 12.5, 12.7, 12.9], "RPBE": [0.0, 0.0, 13.0, 13.1, 13.1], "log10_prefactor": 14.4}, {"step": "Ni* → Ni(s)", "values": "as above"}]}, "by_thermodynamics": {"about": "Each reactant's most favourable overall reaction by itself or with the film, whatever its rate, among the calculated solids and this network's gases, by rev-vdW-DF2's free energy at 300 °C.", "Ni(iPr-dad)2": {"reaction": "Ni(iPr-dad)2(g) → Ni(s) + 8 C(s) + 2 N2(g) + 8 CH4(g)", "electronic energy, and free energy at 200, 300 and 400 °C with each gas at 1 bar, in eV": {"rev-vdW-DF2": [-4.5, -11.27, -12.51, -13.73], "r²SCAN+rVV10": [-4.63, -11.39, -12.64, -13.86], "optB88-vdW": [-4.61, -11.37, -12.62, -13.84], "RPBE": [-6.03, -12.8, -14.04, -15.27]}, "agreement": "The functionals agree on the sign at 300 °C, where they differ by up to 1.53 eV, or 12% of its mean size."}, "(CH3)2NNH2": {"reaction": "(CH3)2NNH2(g) → N2(g) + 2 CH4(g)", "electronic energy, and free energy at 200, 300 and 400 °C with each gas at 1 bar, in eV": {"rev-vdW-DF2": [-1.71, -3.26, -3.54, -3.81], "r²SCAN+rVV10": [-1.76, -3.32, -3.59, -3.87], "optB88-vdW": [-1.83, -3.38, -3.66, -3.94], "RPBE": [-2.3, -3.86, -4.13, -4.41]}, "agreement": "The functionals agree on the sign at 300 °C, where they differ by up to 0.59 eV, or 16% of its mean size."}}, "decomposition_in_the_gas": {"method": "Single points in Gaussian bases in our DFT code, on PBE0-D3(BJ) structures, for the single steps that a search with the learned potential OrbMol-v2 found likeliest. Saddles have transition-state theory's rates, and bonds that break without one a ceiling, from rejoining at every collision. The rates are for 10 Pa of the vapour in 100 Pa of N2, and are forward ones alone, so less is lost where the products rejoin. Surfaces, chains and routes of several steps aren't counted, and can be far faster. Against 5 measured rates of silanes' and aluminium alkyls' eliminations at high pressure, the rates were off by a mean factor of 18.1 in ωB97M-V, 19.8 in PBE0-D3(BJ) and 86.0 in r²SCAN-D4. As free-energy barriers, in ωB97M-V, 8 differences between them of over 0.2 eV (0.68 on average) were 29% off, and 100% had the right sign. So ωB97M-V missed our pass mark (tenfold, with differences under 50% off and 85% right in sign). No transition metal's rate was checked, nor the slowing at low pressure. These rates aren't in the simulation.", "Ni(iPr-dad)2": {"fastest_at_400_°C": "Ni(iPr-dad)2 → Ni(iPr-dad) + iPr-dad", "doubts": ["Some of these results are doubtful; see the notes after them."], "log10 of a ceiling on the calculated channels' forward rate per second at 200, 300 and 400 °C": {"ωB97M-V": [-4.8, -0.2, 3.0], "PBE0-D3(BJ)": [-4.6, -0.4, 2.6], "r²SCAN-D4": [-3.1, 0.8, 3.5], "ωB97M(2)": [-3.0, 1.3, 4.3]}, "notes_on_the_results": {"doubts": ["The fastest channel, Ni(iPr-dad)2 → Ni(iPr-dad) + iPr-dad, needs a change of spin, so its real rate may be lower by many powers of ten."]}}, "(CH3)2NNH2": {"fastest_at_400_°C": "(CH3)2NNH2 → N(CH3)2 + NH2", "log10 of a ceiling on the calculated channels' forward rate per second at 200, 300 and 400 °C": {"ωB97M-V": [-9.6, -4.9, -1.7], "PBE0-D3(BJ)": [-8.5, -4.0, -1.1], "r²SCAN-D4": [-6.3, -2.5, 0.1], "ωB97M(2)": [-10.2, -5.3, -2.0], "CCSD(T)": [-9.4, -4.7, -1.6]}}}}, "simulated_growth": {"about": "Simulated every 25 °C. Growth is the metal's atoms a nm² in the last cycle, and counts from 0.15. It's unlimited, as in chemical vapour deposition, if it's over 30 or if a dose of the precursor by itself still deposits over a quarter as much after 200 to 1,900 s of it, on the shared steps, which lack any traps or routes that this cycle's add. That deposit may then still be changing, by tenfold or more. What one reactant deposits otherwise is named at about that share, and etching is a net loss of the metal. Such rates assume an endless supply of gas. Self-limited growth needn't be saturated, since the cycle may clear the residues that stop a reactant by itself. A window is where growth is self-limited, the metal's share of the deposit is within 9 at.% of the film's, the precursor doesn't go on depositing with its residues, and no foreign solid is named. One is named only if it's favoured at the end of every dose (in unlimited growth, of the precursor's), among the elements and the incomplete set of compounds, nearly all binary, that were calculated. The face also has to hold over one atom a nm² of each of its foreign elements, even if only in whole ligands, so a solid may be favoured within a window too. Of several, the one that gains most for each of its atoms is named, though another may be more stable. All four functionals put every checked deposition from a halide, a carbonyl or RuO4 too far uphill, by about half of its enthalpy's mean size, so a lack of growth, or etching, may be false even where they agree.", "doubt": "The precursor's carbon has no sink in the model's main runs, so any that stays shuts the face, and limits the growth by assumption. A lack of deposition by the precursor alone, or a window's upper end, is therefore no sign that it's stable. In the other limit, if its carbon can also become graphite with no barrier, which may be too easy, the precursor alone first goes on depositing at 200 °C in rev-vdW-DF2. Only bare C atoms and chains become graphite, so any other fragments can jam the face, and delay that by over 100 K. Near or below the simulated amounts of N*, DFT's layers rebuild the face or react, so their saturation is unsure, and a real face may go on reacting.", "rev-vdW-DF2": {"outcomes": {"50 to 650 °C": "no growth of Ni, with solid C favoured"}, "°C": [100, 150, 200, 250, 300, 350, 400], "Ni in a cycle": [0, 0, 0, 0, 0, 0, 0], "Ni from the precursor alone, with no sink for its carbon": [0.0089, 0, 0, 0, 0, 0, 0], "Ni from the precursor alone, if its residues can form solids, and its carbon graphite, with no barrier": [0.0089, 0, 0.21, 1.9, 13, 130, 950], "C left in broken ligands by its first dose": [8.4, 13, 18, 17, 17, 17, 16], "at_400_°C_where_the_cycles_give_no_growth": {"left_on_each_nm2": {"CCHNCC*": 3.8, "CHCC*": 0.58, "N*": 0.19, "C2*": 0.063}}}, "r²SCAN+rVV10": {"outcomes": {"50 to 650 °C": "no growth of Ni, with solid C favoured"}, "°C": [100, 150, 200, 250, 300, 350, 400], "Ni in a cycle": [0, 0, 0, 0, 0, 0, 0], "Ni from the precursor alone, with no sink for its carbon": [0, 0.013, 0, 0, 0, 0, 0], "Ni from the precursor alone, if its residues can form solids, and its carbon graphite, with no barrier": [0, 0.02, 0.08, 1.8, 4.5, 33, 230], "C left in broken ligands by its first dose": [8.3, 8.6, 14, 18, 18, 17, 16], "at_400_°C_where_the_cycles_give_no_growth": {"left_on_each_nm2": {"CCHNCC*": 1.8, "CHCC*": 1.8, "C2*": 1.4, "C*": 0.056}}}, "optB88-vdW": {"outcomes": {"50 to 600 °C": "no growth of Ni, with solid C favoured", "625 to 650 °C": "self-limited growth, with solid C favoured"}, "°C": [100, 150, 200, 250, 300, 350, 400], "Ni in a cycle": [0, 0, 0, 0, 0, 0, 0], "Ni from the precursor alone, with no sink for its carbon": [0, 0, 0, 0, 0, 0, 0], "Ni from the precursor alone, if its residues can form solids, and its carbon graphite, with no barrier": [0, 0, 0.044, 1.1, 4.4, 41, 320], "C left in broken ligands by its first dose": [9.2, 18, 18, 18, 18, 17, 17], "at_400_°C_where_the_cycles_give_no_growth": {"left_on_each_nm2": {"CCHNCC*": 4.0, "N*": 0.37, "CHCC*": 0.2, "C2*": 0.11}, "most_limiting_step": "Ni(iPr-dad)2* → Ni(CH3CH(CH3)NCHCHNC(CH3)CH3)(iPr-dad)* + H*, in the dose and purge of Ni(iPr-dad)2. Its barrier on the bare face is 0.81 eV. Made ten times faster both ways, it raises the growth a few cycles later from 2.8e-06 to 2.4e-05, the most of 31 tried that pile up no residue. Over the last 20 of 200 more cycles the mean growth is 2.4e-05 with that haste, and 2.8e-06 without."}}, "RPBE": {"outcomes": {"50 to 650 °C": "no growth of Ni"}, "°C": [100, 150, 200, 250, 300, 350, 400], "Ni in a cycle": [0, 0, 0, 0, 0, 0, 0], "Ni from the precursor alone, with no sink for its carbon": [0, 0, 0, 0, 0, 0, 0], "Ni from the precursor alone, if its residues can form solids, and its carbon graphite, with no barrier": [0, 0, 0, 0, 0, 0, 0], "C left in broken ligands by its first dose": [0, 0, 0, 0, 0, 0, 0], "at_400_°C_where_the_cycles_give_no_growth": {"left_on_each_nm2": {}}}, "rev-vdW-DF2, if every adsorbate crowds every other": {"50 to 625 °C": "no growth of Ni, with solid C favoured", "650 °C": "self-limited growth, with solid C favoured"}}, "one_simulated_cycle": {"about": "Cycle 79 of rev-vdW-DF2's simulation at 400 °C, on each nm². Only the largest amounts are given.", "doses": [{"dose": "Ni(iPr-dad)2", "gases_given_off_less_taken_up": {"HCN(g)": 0.015, "H2(g)": 0.0051}, "left_after_its_purge": {"CCHNCC*": 3.8, "CHCC*": 0.53, "N*": 0.14, "C2*": 0.081}}, {"dose": "(CH3)2NNH2", "gases_given_off_less_taken_up": {"H2(g)": 0.53, "HCN(g)": 0.32, "(CH3)2NNH2(g)": -0.18, "C2H2(g)": 0.0095, "N2(g)": 0.0081}, "left_after_its_purge": {"CCHNCC*": 3.8, "CHCC*": 0.58, "N*": 0.19, "C2*": 0.063}}]}, "simulated_window_up_to_400_°C": {"rev-vdW-DF2": "none", "r²SCAN+rVV10": "none", "optB88-vdW": "none", "RPBE": "none", "agreement": "No functional has one.", "rev-vdW-DF2, if every adsorbate crowds every other": "none"}}